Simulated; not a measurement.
{"material": "amorphous As₂₄Se₆₈Te₈", "family": "selector and phase-change alloys", "design": {"base": "Se", "second": "As", "second_percent": 24, "third": "Te", "third_percent": 8, "fourth": null, "fourth_percent": 0}, "nominal_atomic_percent": {"As": 24.0, "Se": 68.0, "Te": 8.0}, "method": "One cell of this glass, which learned potentials quenched from the melt and DFT then relaxed. One cell's values scatter about the glass's. The melts were cooled under a load, which was chosen to bring six trial glasses near their measured densities. So fast a quench leaves more disorder than a real glass has, and the composition may really crystallise or unmix. VASP then calculated the cells in r²SCAN+rVV10 at one k-point, without spin. A learned potential proposes how the ions follow a strain or a field, and directions in which it slides are pinned. That can leave one cell's modulus a fifth too high. The moduli are Voigt's averages, an upper bound. Neighbours are counted within 0.4 Å of the sum of their covalent radii but not across four-membered rings, and their means are over the atoms. The mean bond length averages each kind of bond's median. The formation energy is from the elements' crystals and molecules, with no correction. The electrons' responses are plain r²SCAN's. The spectrum is of independent electrons on a finer mesh, with the empty bands raised by HSE06's shift. Tauc's line is fitted where α is 100,000 to 400,000 per cm. The index is at 1550 nm, from that spectrum alone. The index leaves out the defects' absorption, below the Tauc gap or under 0.25 eV in r²SCAN. A nearly gapless cell's index can be a fifth from the others'.", "check_against_measurements": {"summary": "Against measurements on chalcogenide films and glasses, this method's mean error, and its root-mean-square error in a change, were: density 3% low and 4% (32 cases, and 1 with no value); Young's modulus 14% low and 20% (32 cases); index 7% high and 11% (18 cases); dielectric constant κ 4% high and 24% (8 cases, and 2 with no value); Tauc gap 22% low and 29% (27 cases). Over amorphous materials of all sorts, they were 1% high and 2% for 50 bond lengths, and 1% high and 13% for 53 coordination numbers. Between like materials the Tauc gap did no better than predicting no change. There were too few cases to judge dielectric constant κ. No formation energy or thermal conductivity was compared.", "properties": {"density": {"bar": "met", "least_change_taken_as_resolved": "10%"}, "Young's modulus": {"bar": "missed, with an error in a change of 20%, against a bar of 13% and 44% for predicting no change", "least_change_taken_as_resolved": "22%"}, "refractive index": {"bar": "missed, with an error in a change of 11%, against a bar of 3.5% and 22% for predicting no change", "least_change_taken_as_resolved": "13%"}, "mean bond length": {"bar": "missed, with an error in a change of 2.7% among films, against a bar of 2% and 22% for predicting no change", "least_change_taken_as_resolved": "4%"}, "mean coordination number": {"bar": "missed, with an error in a change of 13% (15% among films), against a bar of 10% and 69% for predicting no change", "least_change_taken_as_resolved": "17%"}}, "failed": {"Tauc gap, between like materials": "an error in a change of 29%, against a bar of 9% and 24% for predicting no change"}}, "atoms_in_the_cell": {"As": 24, "Se": 68, "Te": 8}, "density_g_per_cm3": 4.388, "youngs_modulus_gpa": 15.193, "mean_coordination": 2.28, "mean_bond_length_angstrom": 2.445, "formation_energy_ev_per_atom": 0.022, "static_dielectric_constant": 11.914, "refractive_index": 2.935, "tauc_gap_ev": 1.288, "bulk_modulus_gpa": 12.185, "shear_modulus_gpa": 5.879, "electronic_dielectric_constant": 8.135, "hse06_gap_between_levels_at_gamma_ev": 1.201, "failures": [], "structure_from_the_learned_potential": {"cubic_cell_side_angstrom": 14.56, "positions_angstrom": {"As": [[6.261, 3.418, 2.022], [6.459, 10.096, 12.469], [0.478, 13.667, 13.056], [3.744, 0.147, 4.875], [4.665, 9.728, 9.157], [11.504, 6.751, 11.73], [6.154, 3.55, 7.454], [0.588, 4.842, 4.838], [7.512, 11.828, 8.737], [9.994, 9.549, 14.474], [5.409, 3.828, 10.916], [13.754, 0.816, 3.652], [12.576, 11.006, 6.779], [8.885, 1.459, 1.314], [10.134, 13.302, 13.92], [4.113, 7.638, 1.051], [8.525, 11.53, 2.505], [11.037, 14.043, 2.712], [9.523, 9.287, 7.58], [10.656, 10.782, 11.13], [7.32, 1.044, 10.868], [10.508, 0.376, 9.429], [2.412, 2.697, 11.766], [13.847, 1.876, 11.356]], "Se": [[5.185, 12.082, 9.263], [1.065, 11.475, 12.281], [13.803, 13.176, 0.544], [1.913, 7.27, 2.23], [0.966, 10.275, 2.18], [4.168, 5.709, 14.143], [10.527, 7.19, 0.294], [2.353, 6.474, 4.415], [7.448, 10.303, 6.885], [4.144, 4.735, 7.055], [9.871, 13.925, 7.276], [8.042, 12.694, 0.462], [7.908, 6.897, 12.933], [12.805, 13.244, 4.173], [10.658, 4.134, 6.649], [3.358, 0.401, 13.702], [0.786, 7.722, 11.173], [12.33, 4.959, 2.439], [1.006, 12.663, 1.994], [0.063, 10.075, 5.839], [9.24, 12.625, 11.771], [11.508, 1.735, 3.467], [12.952, 5.129, 12.7], [8.152, 8.661, 11.343], [6.943, 2.804, 12.491], [13.448, 5.327, 8.61], [3.583, 3.215, 1.645], [3.764, 11.374, 3.842], [8.961, 2.22, 9.54], [10.71, 10.567, 1.988], [5.192, 13.577, 13.482], [7.556, 13.949, 7.613], [12.188, 1.803, 8.581], [10.897, 9.681, 5.629], [6.345, 4.996, 0.152], [13.812, 9.73, 3.645], [9.68, 1.099, 13.577], [10.43, 6.277, 5.765], [5.451, 1.785, 4.907], [1.813, 4.154, 9.913], [1.753, 13.033, 6.9], [6.772, 5.042, 9.32], [1.347, 1.011, 10.355], [9.16, 13.297, 4.013], [12.508, 7.218, 1.647], [7.297, 4.548, 5.531], [5.177, 1.674, 9.832], [9.008, 3.001, 5.362], [6.516, 1.179, 1.196], [12.594, 11.838, 10.091], [12.891, 14.304, 12.038], [0.042, 1.619, 5.802], [0.595, 2.586, 13.361], [6.509, 8.904, 14.491], [14.195, 7.07, 7.21], [2.252, 9.909, 8.827], [4.41, 9.186, 11.48], [8.526, 7.228, 6.806], [5.264, 12.835, 4.901], [11.319, 5.915, 9.423], [11.893, 10.289, 13.146], [5.03, 10.75, 1.907], [3.205, 0.285, 7.211], [13.354, 6.416, 5.099], [8.872, 3.802, 1.455], [2.6, 8.803, 14.237], [14.529, 4.168, 2.565], [12.957, 9.83, 8.853]], "Te": [[9.419, 5.177, 11.683], [0.114, 6.886, 13.484], [2.983, 0.751, 1.675], [13.943, 14.486, 7.563], [3.82, 3.849, 4.571], [1.67, 12.214, 9.724], [2.849, 6.4, 10.488], [3.818, 11.408, 14.293]]}}, "structure_relaxed_by_dft": {"cubic_cell_side_angstrom": 14.579, "positions_angstrom": {"As": [[6.036, 3.205, 1.845], [6.815, 10.016, 11.552], [0.746, 13.677, 13.3], [3.65, 14.576, 4.647], [4.482, 10.014, 8.713], [11.136, 6.782, 12.121], [6.207, 3.56, 7.109], [0.718, 5.028, 5.325], [7.379, 12.138, 8.5], [9.887, 9.625, 0.479], [5.231, 4.124, 10.551], [14.056, 0.906, 3.913], [12.704, 11.004, 7.143], [9.26, 1.851, 0.719], [10.311, 13.233, 14.037], [3.704, 7.442, 1.113], [8.544, 11.816, 2.941], [11.484, 13.825, 2.66], [9.383, 9.369, 7.65], [10.799, 10.492, 11.668], [6.93, 1.226, 10.668], [10.15, 0.461, 9.606], [2.287, 2.786, 12.011], [13.651, 1.898, 11.867]], "Se": [[4.985, 12.347, 8.826], [1.225, 11.516, 12.34], [14.293, 13.04, 0.813], [1.655, 6.425, 1.956], [0.984, 9.887, 2.363], [4.305, 5.802, 14.012], [10.546, 7.262, 0.71], [2.412, 6.46, 4.213], [7.489, 10.529, 6.719], [4.035, 4.546, 6.725], [9.901, 14.222, 7.304], [8.285, 12.423, 0.612], [7.26, 6.439, 12.346], [13.174, 13.283, 4.321], [10.462, 4.159, 6.648], [3.928, 14.324, 13.049], [0.675, 7.913, 11.206], [12.227, 5.317, 3.199], [1.527, 12.195, 2.062], [0.131, 10.131, 6.048], [9.351, 12.422, 11.978], [11.965, 1.593, 2.848], [12.876, 5.289, 12.773], [8.145, 8.113, 10.836], [6.509, 2.966, 12.311], [12.863, 5.159, 9.091], [3.77, 2.796, 1.052], [4.199, 11.036, 3.811], [8.701, 2.389, 9.499], [10.484, 10.328, 2.68], [5.908, 13.103, 12.959], [7.558, 14.228, 7.301], [12.119, 1.714, 9.242], [11.027, 9.745, 5.903], [6.378, 5.234, 0.406], [13.799, 9.74, 3.883], [9.651, 0.912, 13.158], [10.487, 6.386, 5.997], [5.346, 1.665, 4.546], [1.629, 4.26, 10.187], [1.511, 13.191, 6.823], [6.728, 5.129, 8.928], [1.043, 1.194, 10.622], [9.47, 13.747, 3.973], [12.693, 7.157, 1.676], [7.246, 4.68, 5.194], [4.879, 1.944, 9.51], [9.056, 3.245, 4.939], [6.917, 1.332, 0.619], [12.594, 11.605, 10.533], [13.054, 14.251, 12.624], [14.062, 1.912, 6.139], [0.579, 2.794, 13.703], [6.376, 9.34, 13.841], [14.256, 6.775, 8.083], [2.058, 10.14, 8.836], [4.547, 9.386, 11.05], [8.413, 7.381, 6.652], [5.326, 12.808, 4.847], [10.92, 6.328, 9.665], [11.803, 10.541, 13.89], [5.493, 10.632, 1.922], [3.045, 0.402, 6.924], [13.602, 6.61, 5.817], [9.621, 4.213, 0.276], [2.553, 8.959, 14.283], [14.229, 4.14, 3.276], [13.069, 9.72, 9.164]], "Te": [[9.296, 4.795, 12.335], [14.434, 7.182, 13.519], [3.55, 0.271, 0.962], [13.813, 14.569, 7.753], [3.728, 3.756, 4.275], [1.522, 12.427, 9.796], [2.737, 6.479, 10.76], [4.388, 11.044, 14.067]]}}, "run_times": ["melt and quench on a learned NEP in LAMMPS, and an anneal on PET-MAD-S 1.6, 6 runs (100 atoms): 1,035 to 1,100 s each on 4 vCPUs (AMD EPYC).", "r²SCAN+rVV10 relaxation in VASP, 6 runs (100 atoms): 497 to 1,944 s each on 16 vCPUs (AMD EPYC).", "r²SCAN response to a field in VASP, 2 runs (100 atoms): 1,386 to 1,712 s each on 16 vCPUs (AMD EPYC).", "r²SCAN+rVV10 force constants in VASP, 2 runs (100 atoms): 556 to 780 s each on 16 vCPUs (AMD EPYC).", "r²SCAN+rVV10 elastic constants in VASP, 6 runs (100 atoms): 707 to 1,522 s each on 16 vCPUs (AMD EPYC, Intel Xeon).", "HSE06 levels in VASP, 4 runs (100 atoms): 188 to 476 s each on 16 vCPUs (AMD EPYC, Intel Xeon).", "r²SCAN optical spectrum in VASP, 4 runs (100 atoms): 410 to 872 s each on 16 vCPUs (AMD EPYC).", "r²SCAN response to a field in VASP, with no result, 2 runs: 66 to 108 s each on 16 vCPUs (AMD EPYC)."]}